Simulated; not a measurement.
{"formula": "IrCuCdH6", "space_group": "C2", "property": "refractive index and optical absorption", "method": {"name": "r²SCAN by independent particles, moved to HSE06's gap, without excitons, local fields, phonons or spin–orbit coupling", "program": "dft", "known_error": "In our tests on 54 crystals with direct gaps over 1.2 eV, it missed the refractive index measured below the gap by 3% on average, while Abbe numbers were about a quarter too high, and absorption near the edge was often only half the measured."}, "notes": ["If p, d or f levels of Ir form a band edge, spin–orbit coupling mixes them, which can shrink the spread between polarisations.", "The onsets share the error of HSE06's gap. In our tests on nine compounds of Pd, Pt or Ir without moments, none an oxide, fluoride or chloride, HSE06 missed the measured gap by 0.3 eV on average, either way.", "Coordinates of k are in the reciprocal axes of the conventional cell."], "caution": "Some of these results are doubtful; see the notes after them.", "structure": {"cell": {"a": 5.089, "b": 7.655, "c": 5.055, "beta": 112.4}, "sites": [["Ir", "2a", 0, 0, 0], ["Cu", "2a", 0, 0.3486, 0], ["Cd", "2b", 0, 0.8845, 0.5], ["H", "4c", 0.1461, 0.1579, 0.2451], ["H", "4c", 0.1954, 0.8375, 0.1976], ["H", "4c", 0.2035, 0.5387, 0.0583]], "relaxed_in": "r²SCAN", "starting_structure": "a calculated one from the Alexandria database"}, "values": {"refractive_index_at_long_wavelengths": 2.43, "electronic_permittivity": 5.92, "refractive_index_at_589_nm": 2.61, "refractive_index_at_589_nm_by_polarisation": {"at 51° from c": 2.53, "along b": 2.63, "at 29° from a": 2.66}, "birefringence_at_long_wavelengths": 0.104, "birefringence_at_589_nm": 0.13, "abbe_number": null, "onset_of_direct_absorption_at_1_per_μm_eV": 2.96, "onset_above_band_gap_eV": 1.08, "onset_of_direct_absorption_at_10_per_μm_eV": 3.21, "direct_absorption_at_589_nm_per_μm": 0, "efficiency_of_an_ideal_solar_cell_0.5_μm_thick_by_direct_absorption_percent": 2.9}, "ground_state": {"method": "r²SCAN", "program": "dft", "energy_above_hull_meV_per_atom": 35, "magnetic_order": "none"}, "notes_on_the_results": {"notes": ["Every transition is moved up by 0.92 eV, which makes the least direct gap 2.96 eV, as in HSE06. The band gap in HSE06 is 1.88 eV, and without phonons nothing is absorbed between the two.", "The transition across r²SCAN's least direct gap, at a point near k = (0.67, 0, −0.25), is allowed: its Kane energy 2|p|²/m is 1.75 eV, as a mean over polarisations.", "Some polarisation reaches 1 per μm at 2.96 eV, and at 3.08 eV all of them do, a spread of 0.11 eV. The first polarisation lies along b and the last at 53° from a, 90° apart.", "Up to 10 eV, the mean ε₂, smoothed by 0.1 eV, has peaks of 6.6 at 4.1 eV and 6.8 at 6.4 eV.", "The mean index rises by 0.1756 from 656 to 486 nm, for an Abbe number of 9.2, which doesn't count, since with phonons the crystal would absorb some of that light across its indirect gap.", "Sunlight (AM1.5G) offers 17.3 mA/cm² above the band gap of 1.88 eV, of which a film 500 nm thick on a mirror, with no reflection at its front, absorbs 2.0 by direct transitions. With only the radiative loss of a perfect absorber with that gap, a film's efficiency would be 2.9%. With so indirect a gap a real film also absorbs with a phonon's help, as silicon does, and could be far more efficient.", "Spin–orbit coupling, which is left out, narrows the least direct gap by 0.14 eV, and may move the onsets by as much.", "The remaining notes are on the crystal's structure and ground state.", "At its size, the gap in r²SCAN is typically 20 to 40% too narrow, by our tests, and can be under half the real one."]}, "run_times": {"this_property": ["HSE06 single point with band energies (9 atoms, 180 k-points, bands at 5 k-points): 76 s on 16 vCPUs (Intel Xeon).", "r²SCAN single point with independent-particle optics (9 atoms, 180 k-points, 59 bands, k·p interpolation between the k-points): 48 s on 4 vCPUs (Intel Xeon).", "r²SCAN single point with independent-particle optics (9 atoms, 180 k-points, 1 k-point for the optics, 18 empty bands): 19 s on 4 vCPUs (Intel Xeon).", "Together these used 25 vCPU-minutes."]}}